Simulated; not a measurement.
{"formula": "Zn2GaSbO6", "space_group": "R3", "property": "large polarons", "method": {"name": "r²SCAN, by Fröhlich's model and Feynman's solution of it, from the band masses, the Born charges and the vibrations at Γ", "program": "dft", "known_error": "In our tests on six simple semiconductors and halides, the electrons' coupling lay within 20% of the value that follows from measurements in five (listed by Devreese, arXiv:cond-mat/0004497) and was half of it in CuCl (whose measured phonon we took from memory), and holes, edges of d or f bands and compounds of Pb, Bi or Po weren't tested."}, "notes": ["Spin–orbit coupling is left out. Where an edge is made of the levels of Sb, other than s levels, it can change that carrier's mass severalfold, and the other values change with the mass.", "Masses are in electron masses, at the polar phonons' energy from each band edge, and α is the Fröhlich coupling. The model leaves out short-range forces, which can trap a carrier whatever its α.", "Here k is in the reciprocal vectors of the cell that is given.", "The remaining notes are on the crystal's structure and ground state.", "The gap of an oxide of Zn, Cd, In or tetravalent Sn in r²SCAN is often half the real one."], "structure": {"cell": {"a": 5.153, "c": 13.606}, "sites": [["Zn", "3a", 0, 0, 0], ["Zn", "3a", 0, 0, 0.4988], ["Ga", "3a", 0, 0, 0.2207], ["Sb", "3a", 0, 0, 0.7173], ["O", "9b", 0.0441, 0.3502, 0.7903], ["O", "9b", 0.0438, 0.6926, 0.2902]], "relaxed_in": "r²SCAN", "starting_structure": "a calculated one from the Alexandria database"}, "values": {"electron_frohlich_coupling": 1.24, "electron_polaron_binding_meV": 83, "electron_polaron_mass_m_e": 0.31, "hole_frohlich_coupling": 4.9, "hole_polaron_binding_meV": 347, "hole_polaron_mass_m_e": 16, "mean_longitudinal_polar_phonon_meV": 66}, "ground_state": {"method": "r²SCAN", "program": "dft", "energy_above_hull_meV_per_atom": 42, "magnetic_order": "none"}, "notes_on_the_results": {"notes": ["ε∞ is 4.26 and ε₀ is 16.1, and 1/ε∞ − 1/ε₀, as a mean over directions, is 0.171. The longitudinal polar modes that screen most lie between 35 and 90 meV.", "Electrons, at Γ: the conductivity mass is 0.25, and α uses ⟨√m⟩² = 0.25. Summed over the polar modes, α is 1.24, and with a mean phonon of 66 meV the length √(ħ/2mω) is 15.3 Å. The polaron is bound by 83.4 meV, and its mass is 0.31.", "Holes, at a point near k = (0, 0, 0.13): the conductivity mass is 3.9, and α uses ⟨√m⟩² = 3.8, over 2 bands. Summed over the polar modes, α is 4.90, and with a mean phonon of 66 meV the length √(ħ/2mω) is 3.9 Å. The polaron is bound by 347 meV, and its mass is 16. The bands' mixing, which is left out, would make the polaron heavier. By direction and band, the masses run from about 1.1 to 7.2 or more, so one mass stands for them only roughly. So heavy a carrier, with so short a length, may really be a small polaron, which this model doesn't describe."]}, "run_times": {"this_property": ["r²SCAN DFPT Γ-point phonons, permittivity and Born charges with their ground state (10 atoms, 162 k-points, further k-points of its own for the field's response): 39 s on 16 vCPUs (Intel Xeon).", "r²SCAN single point with band energies, 3 runs (10 atoms, 98 k-points): from 4 s (bands at 1 k-point) to 14 s (bands at 134 k-points) on 4 vCPUs (AMD EPYC), summing to 29 s.", "Together these used 12 vCPU-minutes."]}}